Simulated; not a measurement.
{"formula": "MgNbB4", "space_group": "P6/mmm", "property": "Bader charges", "method": {"name": "r²SCAN, with Bader's analysis of the density", "program": "our DFT code", "known_error": "In our tests on over 100 crystals, our DFT code's and VASP's mean charges of an element differed by 0.01 e in the median, and by about 0.3 e at most, in perchlorates, where our DFT code's match a calculation with all the electrons."}, "notes": ["A Bader charge is not an oxidation state: in a salt it's usually smaller, and in an alloy it also counts how the atoms share the space.", "Our own script averages the atoms' charges, and gives any maximum of the density on a bond between two like atoms of a non-metal or metalloid to those atoms.", "Electrons between the atoms, as in an electride, count as an atom's unless the density has a maximum there."], "values": {"mean_charges_e": {"Mg": 1.68, "Nb": 1.45, "B": -0.78}, "mean_basin_volumes_Å3": {"Mg": 5.0, "Nb": 11.5, "B": 10.0}}, "structure": {"cell": {"a": 3.044, "c": 7.044}, "sites": [["Mg", "1a", 0, 0, 0], ["Nb", "1b", 0, 0, 0.5], ["B", "4h", "1/3", "2/3", 0.2562]], "relaxed_in": "r²SCAN", "starting_structure": "a calculated one, made by putting other elements into a structure from the Materials Project or the Crystallography Open Database and relaxing it with the learned potential PET-OMat"}, "ground_state": {"method": "r²SCAN", "program": "our DFT code", "energy_above_hull_meV_per_atom": 11, "magnetic_order": "none"}, "run_times": {"this_property": ["Our DFT code, r²SCAN single point with Bader charges (6 atoms, 1,792 k-points): 10 s on 4 vCPUs (AMD EPYC)."]}}